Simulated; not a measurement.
{"formula": "Tl2TeI4Cl2", "space_group": "C2/m", "property": "band gap", "method": {"name": "HSE06, without phonons or spin–orbit coupling, but for the values that name the coupling", "program": "dft", "known_error": ""}, "notes": ["HSE06's band edges were sought on its k-mesh, at points where the ground state's bands lie at or near their edges, and where its own levels pointed to a narrower gap. So a place that symmetry doesn't fix is usually taken from those bands, and is only rough.", "The change that spin–orbit coupling makes to the gap is from HSE06 made self-consistent with it.", "In our tests on five halides of Tl or Pb, HSE06's gap with the coupling was 0.4 to 1.0 eV narrower than the measured one.", "Coordinates of k are in the reciprocal axes of the conventional cell."], "structure": {"cell": {"a": 12.821, "b": 8.086, "c": 8.124, "beta": 130.29}, "sites": [["Tl", "4i", 0.2519, 0, 0.8008], ["Te", "2a", 0, 0, 0], ["I", "8j", 0.0335, 0.2555, 0.2873], ["Cl", "4i", 0.2553, 0, 0.201]], "relaxed_in": "r²SCAN+rVV10", "starting_structure": "a calculated one from the Alexandria database"}, "values": {"band_gap_eV": 2.05, "gap_type": "indirect", "valence_top_at": "near k = (0.55, 0.38, −0.4)", "conduction_bottom_at": "zone-boundary point k = (1, 0, −0.5)", "least_direct_gap_eV": 2.3, "least_direct_gap_at": "zone-boundary point k = (1, 0, −0.5)", "band_gap_with_spin_orbit_eV": 1.93, "least_direct_gap_with_spin_orbit_eV": 2.08}, "ground_state": {"method": "r²SCAN+rVV10", "program": "dft", "energy_above_hull_meV_per_atom": 15, "band_gap_eV": 1.7, "band_gap_with_spin_orbit_eV": 1.6, "magnetic_order": "none"}, "run_times": {"this_property": ["HSE06 single point with band energies, 2 runs (9 atoms): 20 s (16 k-points, bands at 2 k-points) and 26 s (3×3×3 k-mesh, bands at 8 k-points) on 16 vCPUs (Intel Xeon).", "HSE06+SOC single point with band energies (9 atoms, 16 k-points, bands at 2 k-points): 2.3 min on 16 vCPUs (Intel Xeon).", "Together these used 50 vCPU-minutes."]}}